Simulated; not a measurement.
{"formula": "TlMo3Se3", "space_group": "P6_3/m", "property": "band gap", "method": {"name": "HSE06, without phonons or spin–orbit coupling, but for the values that name the coupling", "program": "dft", "known_error": "In our tests HSE06 closed several narrow gaps, of up to 0.3 eV, and an optical one of 0.75 eV. A zero can also be false where the real crystal has a lower symmetry."}, "notes": ["The calculation keeps the crystal's symmetry, so it could miss a gap that needs orbitals or charges to order, or atoms to pair."], "caution": "The crystal's structure or ground state is in some doubt; see the notes after the results.", "structure": {"cell": {"a": 8.982, "c": 4.483}, "sites": [["Tl", "2c", "1/3", "2/3", 0.25], ["Mo", "6h", 0.1509, -0.0323, 0.25], ["Se", "6h", -0.0662, 0.6341, 0.25]], "relaxed_in": "r²SCAN+rVV10", "starting_structure": "a calculated one from the Materials Project"}, "values": {"band_gap_eV": 0.0, "band_gap_with_spin_orbit_eV": 0.0}, "measured": ["Measured: band gap 0 eV (a metal, no gap).", "Measured: band gap 0 eV (Fe3Te3Tl type, a metal, no gap)."], "ground_state": {"method": "r²SCAN+rVV10", "program": "dft", "energy_above_hull_meV_per_atom": 0, "band_gap_eV": 0.0, "band_gap_with_spin_orbit_eV": 0.0, "magnetic_order": "none"}, "notes_on_the_results": {"notes": ["The valence and conduction bands overlap, by at least 0.14 eV.", "When HSE06 is made self-consistent with spin–orbit coupling, any gap is still under 0.05 eV.", "The remaining notes are on the crystal's structure and ground state.", "The crystal's relaxation moved far from the starting structure.", "The ground state's bands, in r²SCAN+rVV10, touch or overlap only slightly, and that functional can close a real gap."]}, "run_times": {"this_property": ["HSE06 single point with band energies (14 atoms, 54 k-points, bands at 3 k-points): 85 s on 16 vCPUs (Intel Xeon).", "HSE06 single point (14 atoms, 54 k-points): 27 s on 16 vCPUs (AMD EPYC).", "HSE06+SOC single point with band energies (14 atoms, 54 k-points, bands at 1 k-point): 11 min on 16 vCPUs (Intel Xeon).", "Together these used 3.4 vCPU-hours."]}}